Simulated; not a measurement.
{"formula": "CsHgGeSe3", "space_group": "C2/m", "property": "relaxed structure and formation energy", "method": {"name": "r²SCAN+rVV10", "program": "dft"}, "notes": ["A learned potential took the relaxation's first steps, and DFT finished it. No distortion of lower symmetry was looked for, except any that an order of spins or orbitals brings, so the crystal may be unstable against one.", "The values with spin–orbit coupling rest on a further run, with no atom moved. All the others leave it out.", "The hull is built from a list of measured and predicted phases of these elements, in the same method. Most of those were relaxed by a learned potential and then loosely by DFT, which in a few left the potential's cell as it was.", "A label such as Se1 counts that element's sites, in the structure's order.", "Our list of phases has no other structure of this formula, so none was compared.", "The gap in r²SCAN+rVV10 is typically 20 to 30% too narrow, by our tests."], "structure": {"cell": {"a": 12.813, "b": 7.659, "c": 8.173, "beta": 106.6}, "sites": [["Cs", "4i", 0.1666, 0, 0.7245], ["Hg", "4g", 0, 0.2596, 0], ["Ge", "4i", 0.4963, 0, 0.6479], ["Se", "4i", 0.3386, 0, 0.1425], ["Se", "8j", 0.1, 0.2427, 0.313]], "relaxed_in": "r²SCAN+rVV10", "before_relaxation": {"source": "a calculated one from the Alexandria database", "space_group": "C2/m", "cell": {"a": 13.481, "b": 7.964, "c": 8.34, "beta": 105.66}, "sites": [["Cs", "4i", 0.1722, 0, 0.7233], ["Hg", "4g", 0, 0.2745, 0], ["Ge", "4i", 0.4949, 0, 0.6476], ["Se", "4i", 0.3488, 0, 0.1426], ["Se", "8j", 0.0949, 0.2473, 0.3103]]}}, "values": {"formation_energy_eV_per_atom": -0.648, "energy_above_hull_meV_per_atom": 39, "cohesive_energy_eV_per_atom": 2.93, "band_gap_eV": 1.6, "gap_is_direct": false, "least_direct_gap_eV": 1.78, "density_g_per_cm3": 5.56, "volume_Å3_per_atom": 32.02, "magnetic_order": "none", "formation_energy_with_spin_orbit_eV_per_atom": -0.651, "band_gap_with_spin_orbit_eV": 1.56, "least_direct_gap_with_spin_orbit_eV": 1.76, "dimensions_of_bonding": 3, "is_polar": false, "nearest_neighbours_Å": {"Ge–Se": 2.31, "Hg–Se": 2.52, "Cs–Se": 3.5}, "neighbours": {"Cs": "9 Se at 3.50 to 3.99 Å", "Hg": "4 Se (2 at 2.52 and 2 at 3.22 Å, the nearest two 174° apart) [HgSe₄, with angles of 82, 102, 110 and 174°]", "Ge": "3 Se (1 at 2.31 and 2 at 2.39 Å) and 1 Ge at 2.45 Å [GeSe₃, with angles of 107 and 111°]", "Se1": "1 Ge at 2.31 Å, 2 Hg at 3.22 Å and 3 Cs (1 at 3.50 and 2 at 3.99 Å)", "Se2": "1 Ge at 2.39 Å, 1 Hg at 2.52 Å (Ge–Se–Hg 88°) and 3 Cs (1 at 3.67, 1 at 3.72 and 1 at 3.82 Å)"}, "shortest_distances_of_other_pairs_Å": {"Hg–Ge": 3.4, "Hg–Hg": 3.68}, "lowest_mixture_of_other_formulas": [{"formula": "Cs2HgGe3Se8", "space_group": "P2_12_12_1", "share_of_atoms": 0.667, "formation_energy_eV_per_atom": -0.68, "structure_is_by_analogy": true}, {"formula": "Cs2GeSe3", "space_group": "C2/m", "share_of_atoms": 0.143, "formation_energy_eV_per_atom": -1.071, "structure_is_from": "the Materials Project"}, {"formula": "Cs2Hg3Se4", "space_group": "Ibam", "share_of_atoms": 0.107, "formation_energy_eV_per_atom": -0.754, "structure_is_from": "the Materials Project"}, {"formula": "Hg", "share_of_atoms": 0.083}], "energy_above_that_mixture_meV_per_atom": 39}, "notes_on_the_results": {"notes": ["Through its 4 Se, Hg shares edges with 1 Hg and 2 Ge. Through its 3 Se, Ge shares edges with 2 Hg. That count leaves out Cs.", "The formation energy is relative to bcc Cs, solid Hg, diamond Ge and trigonal Se.", "No moments survive from a start with parallel spins.", "The band gap is indirect, from Γ to the zone-boundary point k = (1, 0, −0.5). The least direct gap lies at a point near k = (0.2, 0, −0.21). Here k is in the reciprocal axes of the conventional cell."], "on_the_method": {"known_error": "On compounds with a large volume per atom in our tests, it missed measured formation enthalpies by 0.06 eV per atom and volumes by 1.7% on average. Its competing phases and elements may have used any of our builds. Put on one zero, their energies agreed within 0.13 meV per atom in nine of ten, but about one magnetic run in fifty ended in another state."}}, "run_times": {"relaxation_and_ground_state": ["The learned potential PET-MAD, first guess at the structure, which DFT may not use (12 atoms): 11 s on 4 vCPUs (AMD EPYC).", "r²SCAN+rVV10 single point, 2 runs (12 atoms): 13 s (18 k-points) and 31 s (24 k-points, spin-polarised) on 4 vCPUs (Intel Xeon).", "r²SCAN+rVV10 single point (12 atoms, 100 k-points): 6 s on 16 vCPUs (AMD EPYC).", "r²SCAN+rVV10 relaxation (12 atoms, 24 k-points, 8 steps): 8 s on 16 vCPUs (AMD EPYC).", "r²SCAN+rVV10 single point with band energies (12 atoms, 24 k-points, bands at 63 k-points): 16 s on 16 vCPUs (Intel Xeon).", "r²SCAN+rVV10 single point with band energies, 3 runs (12 atoms, 24 k-points): from 27 s (bands at 11 k-points) to 37 s (bands at 22 k-points) on 4 vCPUs (Intel Xeon), summing to 92 s.", "r²SCAN+rVV10+SOC single point with band energies (12 atoms, 18 k-points, bands at 13 k-points): 15 s on 16 vCPUs (Intel Xeon).", "Together these used 22 vCPU-minutes."]}}